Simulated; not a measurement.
{"film": "amorphous Ga–Zn oxide (Ga:Zn = 1:2)", "defect": "two H in an oxygen vacancy", "method": "Plane-wave PAW DFT in VASP 6.6.1, with the potentials In_d, Ga_d_GW, Zn, O and H, at 450 eV, in a periodic amorphous cell of about 72 metal atoms, made self-consistent at the one k-point (¼, ¼, ¼). Each run begins with a rough one in PBEsol, which in a charged cell gives a BRMIX warning, as it starts from neutral atoms. Every run is a single point at a structure that r²SCAN relaxed in our DFT code, in a cell that a learned potential had quenched. A defect's structure is a minimum from a search about one site. It needn't be the lowest there, nor its charge the stable one. The cell has one defect for about 100 O, and a uniform background cancels any charge. Its O are matched to the perfect film's by the least movement, which also names any vacant site, and a distance from the defect is from the nearest of that site and its H. r²SCAN and LAK are meta-GGAs, and HSE06 is a screened hybrid. A quadrupole coupling, as NMR sees it, is C_Q = eQV_zz/h, where V_zz is the largest principal value in size of the electric field gradient at the nucleus, with the atoms at rest and no spin. η is that tensor's asymmetry, from 0 to 1, and near 1 the sign of C_Q means little. Q is 2.85783 for ²H, −25.58 for ¹⁷O, 772 for ¹¹⁵In, 107 for ⁷¹Ga and 122 for ⁶⁷Zn, in mb (Pyykkö, Mol. Phys. 116, 1328, 2018), the last good to 8%. The cores are frozen, so their polarisation is left out. The atoms described are any H, any hydroxyl's O, the nearest metal to any H on metal and, where electrons are trapped, the nearby metal or pair of metals whose spheres gain most s electrons in r²SCAN. Beside an H, those must also match the metals that hold the electrons in our DFT code. If that leaves no O or no metal, the most changed one is added, which is that within 4 Å whose 1s level the defect moves most, up or down. In, Ga and Zn count as bonded to O within 2.65, 2.35 and 2.5 Å, and to H within 2.45, 2.2 and 2.25, and H to O within 1.3.", "film's_making": "The film is modelled by 7 cubic, periodic and stoichiometric cells of 156 atoms, with no surface and no hydrogen of their own. A learned potential cooled each from a melt, at 30 K/ps from 1,900 to 700 K, at no pressure. Most compositions were cooled more slowly, but those like this one then tend to crystallise. 1 more of this film's cells was dropped for beginning to crystallise. r²SCAN relaxed the cells to zero pressure, though a cube keeps a shear stress of about 1 GPa, and aged them: it put a vacancy (neutral, and +2) or a proton at each O, or a hydride beside each metal atom, relaxed, undid that and relaxed again, and kept any form that was over 0.04 eV lower with no O–O or metal–metal bond. A wider search can still find lower ones. A sputtered or ALD film isn't made so, and its structure may differ.", "known_errors": "Against PySCF's r²SCAN with all electrons in 11 small molecules, the gradients at In, Ga and Zn were on average 10 to 12% too small with the usual potentials, and 2 to 4% with semicore ones, which free the next s and p shells. With either they were about 4% too small at O, and 3% too large at H. In four cells of amorphous InGaZnO₄, semicore potentials raised In's by 10%, Ga's by 9% and Zn's by 4%. No value here is corrected for that. In five defects' cells with the usual potentials, a cutoff of 600 eV or four k-points moved an element's in r²SCAN by under 1% on average. No larger cell was tried, and no second code has repeated a film.", "lab_check": "Against seven measured couplings of Zn, Ga and O in crystalline oxides and hydroxides, r²SCAN's median miss was 20%, which misses our bar of 15%, LAK's 20% and HSE06's 18%. r²SCAN's were 20 to 26% too small at three Ga, 43% at the one Zn, and up to 17% too large at three O. With semicore potentials, which we tried afterwards, its median miss was 18%. We found none at In or H, or in a film.", "series": "Quadrupole couplings: pairs of H in oxygen vacancies in amorphous Ga–Zn oxide (Ga:Zn = 1:2)", "cell": {"name": "cell 4, site 104", "atoms_with_no_defect": "Ga24 Zn48 O84", "side_Å": 12.56, "film's_density_g/cm³": 5.14}, "charge": "0", "hydrogen_is": "two H on metals", "metals_about_the_vacant_site_in_the_perfect_film": "Zn4", "atoms_within_4_Å_of_the_defect_or_described_below,_by_their_numbers_in_this_cell,_xyz_in_Å": "the vacant site: -0.23 0.18 -0.16; H 155: 0.00 0.00 0.00; H 156: -1.64 -0.40 -1.84; Zn 40: -1.78 0.00 -0.16; Zn 62: 0.66 0.21 1.44; Zn 41: -0.15 -0.53 -2.64; Zn 49: -0.33 2.25 -1.11; O 93: -2.03 2.00 -0.07; O 145: -1.97 -3.06 -1.23; O 89: 0.39 1.36 -2.59; O 118: -0.28 1.57 2.44; O 124: -2.65 -1.33 0.96; O 101: 1.31 -1.33 2.45; O 122: 2.84 0.81 -0.95; O 78: 1.05 -2.06 -2.16; Ga 12: -0.22 -3.32 -1.67; O 121: 0.00 -0.86 -4.66; O 108: 0.21 -3.30 0.45; O 87: 2.36 1.12 2.09; Zn 37: -1.16 3.03 1.53; O 88: -4.67 -2.11 -1.74; Ga 20: -3.48 -3.46 -2.18; Ga 0: 1.71 -2.84 1.47; O 99: 0.13 3.79 -0.01; Zn 34: -1.79 -3.15 0.79; O 112: -1.79 1.28 -5.16; Ga 18: 3.30 1.67 0.64; Zn 51: -4.59 -1.71 0.12; Zn 71: -0.06 1.83 -4.49; O 141: -0.62 -3.64 -3.70; Zn 66: 2.34 1.63 -2.65; Ga 5: -1.47 -0.44 -5.77", "nuclei": [{"nucleus": "²H of atom 155", "is": "an H on metal", "neighbours_(and_how_many_O_each_metal_has)": "Zn at 1.60 Å (3 O), Zn at 1.78 Å (2 O); nearest O at 2.85 and 2.91 Å", "C_Q_MHz": {"r²SCAN": 0.063, "LAK": 0.065, "HSE06": 0.064}, "η": {"r²SCAN": 0.36, "LAK": 0.35, "HSE06": 0.37}}, {"nucleus": "²H of atom 156", "is": "an H on metal", "neighbours_(and_how_many_O_each_metal_has)": "Zn at 1.70 Å (3 O), Zn at 1.73 Å (2 O); nearest O at 2.75 and 2.79 Å", "C_Q_MHz": {"r²SCAN": 0.054, "LAK": 0.056, "HSE06": 0.057}, "η": {"r²SCAN": 0.43, "LAK": 0.42, "HSE06": 0.43}}, {"nucleus": "¹⁷O of atom 122", "is": "the most changed O within 4 Å", "neighbours_(and_how_many_O_each_metal_has)": "Ga at 1.86 Å (4 O), Ga at 1.90 Å (5 O), Zn at 1.96 Å (4 O)", "from_the_defect_Å": 3.1, "in_the_perfect_film": "Ga at 1.90 Å (4 O), Ga at 2.00 Å (5 O), Zn at 2.03 Å (4 O), Zn at 2.09 Å (4 O)", "moved_from_there_Å": 0.27, "in_the_perfect_film_in_r²SCAN": {"C_Q_MHz": 2.5, "η": 0.54}, "C_Q_MHz": {"r²SCAN": 2.88, "LAK": 2.66, "HSE06": 3.01}, "η": {"r²SCAN": 0.45, "LAK": 0.47, "HSE06": 0.44}}, {"nucleus": "⁶⁷Zn of atom 62", "is": "the nearest metal to an H on metal", "neighbours": "O at 1.93, 1.96 and 2.03 Å; H at 1.60 Å; nearest metal Zn at 2.91 Å", "from_the_defect_Å": 1.6, "in_the_perfect_film": "O at 1.90, 1.92, 1.93 and 2.02 Å; nearest metal Zn at 2.87 Å", "moved_from_there_Å": 0.08, "in_the_perfect_film_in_r²SCAN": {"C_Q_MHz": 28.2, "η": 0.38}, "C_Q_MHz": {"r²SCAN": 27.5, "LAK": 27.9, "HSE06": 28.1}, "η": {"r²SCAN": 0.16, "LAK": 0.16, "HSE06": 0.19}}, {"nucleus": "⁶⁷Zn of atom 41", "is": "the nearest metal to an H on metal", "neighbours": "O at 1.96, 2.01 and 2.05 Å; H at 1.70 Å; nearest metal Zn at 2.90 Å", "from_the_defect_Å": 1.7, "in_the_perfect_film": "O at 1.89, 1.92, 2.02 and 2.03 Å; nearest metal Zn at 2.74 Å", "moved_from_there_Å": 1.57, "in_the_perfect_film_in_r²SCAN": {"C_Q_MHz": -22.1, "η": 0.68}, "C_Q_MHz": {"r²SCAN": 15.7, "LAK": 15.9, "HSE06": 16.3}, "η": {"r²SCAN": 0.65, "LAK": 0.64, "HSE06": 0.62}}], "other_atoms_within_4_Å": {"columns": "the atom (and its neighbours), its distance from the defect in Å, C_Q in MHz in the perfect film in r²SCAN, the same here in r²SCAN, LAK and HSE06, and η here in r²SCAN", "rows": ["Zn 40 (2 O and 2 H, was 3 O) 1.55 48.4 15.2 15.4 15.5 0.92", "Zn 49 (3 O, was 4 O) 2.28 30.4 45.4 46.2 46.3 0.62", "O 93 (Zn4) 2.55 2.15 -3.11 -2.82 -3.27 0.83", "O 145 (Ga2Zn) 2.75 -4.47 5.07 4.77 5.23 0.92", "O 89 (Zn4) 2.77 -2.50 -2.90 -2.85 -2.92 0.38", "O 118 (Zn4) 2.91 -1.63 1.80 1.66 1.85 0.65", "O 124 (Zn4) 3.07 1.96 -1.66 -1.49 -1.74 0.92", "O 101 (GaZn3) 3.08 -2.11 -2.08 -1.98 -2.19 0.79", "O 78 (GaZn3) 3.16 -2.46 3.28 3.12 3.34 0.37", "Ga 12 (5 O) 3.25 22.0 26.1 26.4 26.9 0.61", "O 121 (GaZn3) 3.30 -2.72 2.63 2.53 2.72 0.61", "O 108 (Ga2Zn2) 3.34 -3.59 -3.47 -3.29 -3.61 0.21", "O 87 (GaZn3) 3.34 -3.36 -2.88 -2.75 -3.00 0.56", "Zn 37 (4 O) 3.44 24.3 27.4 27.9 27.7 0.41", "O 88 (GaZn2) 3.48 4.87 4.86 4.55 4.95 0.13", "Ga 20 (4 O) 3.59 10.1 7.9 8.0 8.4 0.96", "Ga 0 (4 O) 3.62 -12.1 -13.1 -13.1 -13.7 0.84", "O 99 (Zn4) 3.63 2.67 3.00 2.85 3.06 0.47", "Zn 34 (4 O) 3.71 16.1 15.7 16.2 16.3 0.86", "O 112 (Ga2Zn) 3.73 4.37 4.74 4.29 4.98 0.65", "Ga 18 (4 O) 3.76 19.1 16.0 16.1 16.8 0.45", "Zn 51 (4 O) 3.77 -25.0 -25.0 -25.2 -26.1 0.71", "Zn 71 (4 O, was 5 O) 3.81 11.5 9.4 9.6 9.7 0.86", "O 141 (Ga2Zn2) 3.87 -3.64 -3.49 -3.35 -3.61 0.61", "Zn 66 (4 O) 3.87 37.1 27.0 27.5 27.2 0.07", "Ga 5 (4 O) 3.93 -7.8 11.9 11.8 12.3 0.83"]}, "run_times": ["r²SCAN ground state, with core levels and field gradients, in VASP, 2 runs (156 to 157 atoms): 393 to 521 s each on 16 vCPUs (Intel Xeon).", "LAK ground state, with core levels and field gradients, in VASP (157 atoms): 526 s on 16 vCPUs (AMD EPYC).", "HSE06 ground state, with core levels and field gradients, in VASP (157 atoms): 2,356 s on 16 vCPUs (Intel Xeon)."]}